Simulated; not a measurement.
{"conductor": "Ru (hcp)", "boundary": "(1 1 -2 11)[1-100] symmetric tilt boundary", "disorientation_deg": 32, "series": ["The resistance of grain boundaries in Ru (hcp): symmetric tilt about [1-100]", "The resistance of the (1 1 -2 11)[1-100] symmetric tilt boundary in hcp conductors"], "method": "Landauer transmission at zero bias between two semi-infinite perfect crystals, from plane-wave PAW DFT in our DFT code, in r²SCAN, PBEsol and LAK (the meta-GGA of Lebeda, Aschebrock and Kümmel), all on one structure. The junction's potential comes from a slab of 265 atoms, with about 15 Å or more of each crystal, k-points that span 38 Å or more, a Gaussian smearing of 0.1 eV and no search for lower electronic states. Each crystal's potential comes from a bulk run of its own. The plane waves fade out smoothly around 450 eV in r²SCAN, 360 eV in PBEsol and 570 eV in LAK. The conductance per area, G, is averaged over the electrons' energies at 300 K, with the atoms at rest, and is summed over 274 inequivalent k-points in r²SCAN, which the program refined. With G₁ and G₂ the perfect crystals' ballistic conductances, the specific resistance is 1/G − (1/G₁ + 1/G₂)/2, a formula that takes the arriving electrons' directions to be randomised. 1 fΩ m² is 10⁻¹⁵ Ω m². In r²SCAN, PBEsol and LAK we left out the program's second self-consistent run, at 300 K and on refined k-points.", "structure_found_by": "The clean boundary is flat, ordered and at 0 K. 1,467 trials on interatomic potentials, ranked by the learned potential PET-MAD, proposed its forms. r²SCAN relaxed the best in a periodic bicrystal, whose boundaries are about 14 Å apart, and this is the lowest that ended soundly, or the simplest that ties with it. It was then set between two perfect crystals at r²SCAN's lattice, which were held at the offset of that bicrystal's grains, and r²SCAN relaxed the 19 Å between them again, in a slab with about 7 Å or more of each.", "tests": "On 15 ordered grain boundaries in 11 conductors, 25 Å of each crystal in the slab changed the resistance by at most 0.5%. Relaxing a region about 10 Å thicker around each of those boundaries changed its resistance by at most 2%. As a second code, SIESTA with TBtrans repeated 200 of our smaller ordered boundaries in PBEsol, on the same structures and by the same formula. Of those, 95 had a guest, and 183 were drawn at random. It gave no result on 2 more. Our DFT code's whole resistance differed from SIESTA's by a median 1.3%, and by at most 20%.", "lab_check": "This method missed its lab check. As a share of what measured polycrystals show for each boundary crossed, which is itself uncertain by up to twofold, the median resistance of clean coincidence boundaries was about 90% in Al, 20% in Cu and 20% in Ni. Against less certain measurements it was about 50% in Au and 80% in Mo. Aluminium's coherent twin resisted 9 times as much as in its one measurement, in each of two programs. Earlier studies by this method missed too, as real boundaries in bulk metals resisted more than the calculated ones.", "doubts": ["Some of these results are doubtful; see the notes after them."], "results": {"r²SCAN": {"specific_resistance_fOhm_m2": 0.698, "conductance_per_fOhm_m2": 0.7839, "perfect_crystal's_ballistic_conductance_per_fOhm_m2": 1.73, "percent_of_channels_reflected": 54.7, "program's_estimate_of_the_k_sum's_error_in_the_conductance_percent": 0.9}, "PBEsol": {"specific_resistance_fOhm_m2": 0.695, "conductance_per_fOhm_m2": 0.7844, "perfect_crystal's_ballistic_conductance_per_fOhm_m2": 1.72, "percent_of_channels_reflected": 54.5, "program's_estimate_of_the_k_sum's_error_in_the_conductance_percent": 0.9}, "LAK": {"specific_resistance_fOhm_m2": 0.707, "conductance_per_fOhm_m2": 0.7797, "perfect_crystal's_ballistic_conductance_per_fOhm_m2": 1.74, "percent_of_channels_reflected": 55.1, "program's_estimate_of_the_k_sum's_error_in_the_conductance_percent": 0.9}}, "range_across_methods_as_percent_of_their_mean": 1.8, "resistivity_that_one_such_boundary_across_a_line_every_10_nm_would_add_uOhm_cm": {"r²SCAN": 6.98, "PBEsol": 6.95, "LAK": 7.07}, "copper_calculated_likewise": {"boundary": "Σ5 (210)[001] symmetric tilt boundary", "specific_resistance_fOhm_m2": {"r²SCAN": 0.142, "PBEsol": 0.14, "LAK": 0.146}, "this_boundary's_over_that": {"r²SCAN": 4.9, "PBEsol": 5.0, "LAK": 4.8}}, "the_boundary": {"about": "In r²SCAN, for the clean boundary in the periodic bicrystal. A bond joins atoms within 3.24 Å. An atom is disturbed if its neighbours lie, as a root mean square, over a tenth of the shortest bond from their places in either grain.", "lattice_constants_A": [2.704, 2.704, 4.262], "energy_J_m2": 2.113, "excess_volume_A3_per_A2": 0.28, "repeat's_area_A2": 72.5, "the_boundary's_plane_is": "no mirror or glide plane", "disturbed_atoms_per_nm2": 35.9, "net_bonds_missing_per_nm2": 22.1, "shortest_distances_A": {"bicrystal": {"Ru–Ru": 2.42}, "bulk": {"Ru–Ru": 2.64}}}, "its_electrons": {"method": "r²SCAN", "percent_reflected_at_0.15_eV_below_the_Fermi_level_at_it_and_0.15_eV_above": [55, 55, 55], "least_and_most_Bader_charge_e": {"between_the_crystals": {"Ru": [-0.06, 0.04]}, "in_the_lower_crystal": {"Ru": 0.0}}}, "structure": {"repeat_in_the_plane_A": [[4.6836, 0.0, 0.0], [-2.3418, 15.4713, 0.0]], "lower_crystal": {"fills_the_heights_below_A": 3.725, "vectors_A": [[4.6836, 0.0, 0.0], [2.3418, 15.4713, 0.0], [2.3418, 1.2997, 0.3725]], "atoms_A": [["Ru", -0.413, 4.141, 4.75], ["Ru", 1.148, 3.554, 6.799]]}, "atoms_between_A": [["Ru", -1.195, 8.626, 3.828], ["Ru", 4.27, 1.533, 4.008], ["Ru", 1.146, 9.923, 4.201], ["Ru", 1.929, 2.831, 4.379], ["Ru", -1.196, 11.224, 4.564], ["Ru", -0.415, 4.134, 4.747], ["Ru", 1.145, 12.514, 4.958], ["Ru", 1.931, 5.432, 5.129], ["Ru", -1.197, 13.81, 5.317], ["Ru", -0.414, 6.731, 5.492], ["Ru", 1.145, 15.108, 5.681], ["Ru", 1.932, 8.033, 5.872], ["Ru", 1.148, 0.937, 6.057], ["Ru", -0.411, 9.33, 6.263], ["Ru", 3.486, 2.234, 6.424], ["Ru", 1.93, 10.628, 6.62], ["Ru", 1.152, 3.544, 6.781], ["Ru", -0.42, 11.916, 7.016], ["Ru", 3.492, 4.84, 7.176], ["Ru", 1.926, 13.215, 7.378], ["Ru", 1.155, 6.15, 7.527], ["Ru", -0.418, 14.518, 7.751], ["Ru", 3.488, 7.437, 7.916], ["Ru", 4.272, 0.354, 8.093], ["Ru", 1.167, 8.744, 8.308], ["Ru", 1.925, 1.657, 8.471], ["Ru", -1.207, 10.037, 8.689], ["Ru", -0.408, 2.952, 8.824], ["Ru", 1.14, 11.32, 9.051], ["Ru", 1.92, 4.263, 9.212], ["Ru", -1.197, 12.634, 9.44], ["Ru", -0.403, 5.578, 9.565], ["Ru", 1.154, 13.954, 9.773], ["Ru", 1.948, 6.866, 9.976], ["Ru", -1.21, 15.248, 10.16], ["Ru", -0.37, 8.119, 10.302], ["Ru", 3.473, 1.078, 10.471], ["Ru", 1.887, 9.464, 10.743], ["Ru", 1.159, 2.389, 10.885], ["Ru", -0.392, 10.773, 11.133], ["Ru", 3.487, 3.713, 11.203], ["Ru", 1.807, 12.054, 11.441], ["Ru", 1.198, 5.028, 11.6], ["Ru", -0.389, 13.363, 11.832], ["Ru", 3.488, 6.277, 12.053], ["Ru", 1.903, 14.691, 12.226], ["Ru", 1.224, 7.507, 12.524], ["Ru", 1.963, 0.412, 12.54], ["Ru", -1.119, 8.709, 12.601], ["Ru", 4.143, 1.88, 12.792], ["Ru", 2.129, 3.517, 13.419], ["Ru", -0.282, 4.381, 13.575], ["Ru", 2.752, 12.7, 13.672], ["Ru", 0.408, 11.476, 13.733], ["Ru", 2.684, 10.278, 14.222], ["Ru", 0.476, 8.93, 14.551], ["Ru", 1.141, 1.623, 14.593], ["Ru", 3.477, 0.366, 14.728], ["Ru", 2.73, 7.503, 14.787], ["Ru", -1.129, 14.64, 15.071], ["Ru", 0.428, 6.255, 15.223], ["Ru", 1.129, 13.355, 15.502], ["Ru", 2.799, 4.945, 15.572], ["Ru", -1.113, 12.009, 15.923], ["Ru", 0.428, 3.71, 16.003], ["Ru", 1.173, 10.75, 16.242], ["Ru", 2.799, 2.378, 16.403], ["Ru", -1.156, 9.419, 16.557], ["Ru", 0.37, 1.001, 16.841], ["Ru", 1.208, 8.142, 16.923], ["Ru", 0.396, 15.215, 17.166], ["Ru", 3.548, 6.839, 17.249], ["Ru", -1.942, 13.912, 17.536], ["Ru", 1.209, 5.562, 17.65], ["Ru", 0.424, 12.625, 17.907], ["Ru", 3.537, 4.251, 18.02], ["Ru", 2.75, 11.298, 18.273], ["Ru", 1.201, 2.932, 18.433], ["Ru", 0.412, 10.007, 18.634], ["Ru", 3.519, 1.644, 18.819], ["Ru", 2.757, 8.707, 18.978], ["Ru", 1.192, 0.322, 19.203], ["Ru", 0.413, 7.416, 19.34], ["Ru", 1.19, 14.514, 19.594], ["Ru", 2.758, 6.121, 19.701], ["Ru", -1.15, 13.2, 19.94], ["Ru", 0.419, 4.817, 20.067], ["Ru", 1.193, 11.902, 20.313], ["Ru", 2.757, 3.532, 20.476], ["Ru", -1.146, 10.595, 20.68], ["Ru", 0.41, 2.228, 20.852], ["Ru", 1.199, 9.296, 21.042], ["Ru", 2.754, 0.93, 21.238], ["Ru", -1.146, 7.997, 21.402], ["Ru", -1.929, 15.096, 21.62], ["Ru", 1.199, 6.703, 21.772], ["Ru", 0.413, 13.794, 21.977], ["Ru", 3.538, 5.414, 22.146], ["Ru", 2.756, 12.493, 22.359], ["Ru", 1.193, 4.12, 22.529], ["Ru", 0.414, 11.193, 22.723], ["Ru", 3.536, 2.82, 22.9], ["Ru", 2.757, 9.893, 23.085]], "upper_crystal": {"fills_the_heights_above_A": 23.189, "vectors_A": [[-4.6836, 0.0, 0.0], [-2.3418, -15.4713, 0.0], [-2.3418, -1.2997, 0.3725]], "atoms_A": [["Ru", 2.755, 11.331, 18.253], ["Ru", 1.194, 11.918, 20.302]]}}, "notes_on_the_results": {"doubts": ["In the transmission's longer slab r²SCAN leaves a force of 0.16 eV/Å on a relaxed atom."]}, "run_times": ["r²SCAN relaxation between two leads, in our DFT code (179 atoms): 29 s on one H100.", "r²SCAN transmission in our DFT code (265 atoms): 602 s on one H100.", "PBEsol transmission in our DFT code (265 atoms): 575 s on one H100.", "LAK transmission in our DFT code (265 atoms): 745 s on one H100."]}